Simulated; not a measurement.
{"material": "amorphous SiO₂/largely crystalline HfO₂ with an oxide layer of 75% Ac and 25% Pm", "family": "dipole layers between amorphous silica and largely crystalline hafnia", "design": {"dopant": "Ac", "codopant": "Pm", "share": 25}, "added_cations_1e14_per_cm2": {"Ac": 5.44, "Pm": 1.81}, "method": "Learned potentials made this structure. NEP89 quenched the two films, and PET-MAD relaxed them, and then, with every mass set to 25 u, melted the middle of the stack at 5000 K, held it at 3200 K for 4.5 ps, cooled it to 1400 K in 9 ps and then to 100 K, and relaxed it. r²SCAN in our DFT code at 500 eV (PAW, Γ point, dipole correction) then relaxed it for up to 12 steps, towards 0.12 eV/Å. Atoms tagged 0 stayed where the potentials put them, and those tagged 2 moved as one body. The undoped stacks' and crystalline oxides' values were calculated beforehand in our DFT code, with the same PAW files. A threshold shift is the vacuum step of a blank, which is the same stack with a layer of HfO₂, less this stack's. The learned potential is poor for open 4f shells, so it melted La in place of Pm, and only the DFT relaxation tells the two apart. There Pm is trivalent, with its 4f electrons held in the core, so their levels are left out of the gap.", "check_against_measurements": "This method missed its check: for six elements, differences between mean shifts were 0.32 V off, where 0.25 was allowed and predicting no change gives 0.44. That supports a large change's direction, and not its size. The other quantities are unchecked. No measured shift was compared for Ac. No measured shift was compared for Pm.", "limits": "There is no silicon channel, gate metal or fixed charge, and the layer was put at the interface by hand. The potentials have no explicit long-range electrostatics. PET-MAD's energies favour large dipoles more than r²SCAN's do, so it probably exaggerates differences between layers. The slab's free faces can set its gap. The melt's height is fixed by an assumed volume for each oxide, which the added thickness mostly repeats.", "note": "This is one small glass. Its step scatters from glass to glass by 0.6 to 1.2 V, depending on the layer, so only the mean of many is a prediction. A state's shares are as our DFT code divides it among the atoms, and another division would give other shares.", "caution": "Some of these results are doubtful; see the notes after them.", "zero_of_the_shifts": "The blank only adds HfO₂ to HfO₂, which should shift nothing, yet its vacuum step lies 0.26 ± 0.05 V from that of the stack with no layer, for an unknown cause. So the zero of these shifts is unsure by about that much, and those from the blank were mostly more negative than the measured ones.", "threshold_shift_of_all_cells_V": {"mean": -0.536, "standard_error": 0.059, "cells": 127, "mean_from_the_stack_with_no_layer": -0.267}, "r2SCAN": {"vacuum_step_hafnia_less_silica_eV": -0.114, "slab_gap_eV": 3.914, "highest_filled_state_shares": {"O": 0.96, "Si": 0.0, "Hf": 0.04, "Ac": 0.0, "Pm": 0.0}, "lowest_empty_state_shares": {"O": 0.66, "Si": 0.08, "Hf": 0.12, "Ac": 0.13, "Pm": 0.01}, "threshold_shift_V": -1.512, "largest_force_left_eV_per_angstrom": 0.215, "dopants": {"Ac": {"effective_coordination_number": 5.53, "oxygen_bond_angstrom": 2.527, "share_of_its_oxygens_on_Si": 0.47, "share_of_its_oxygens_on_Hf": 0.53}, "Pm": {"effective_coordination_number": 6.88, "oxygen_bond_angstrom": 2.44, "share_of_its_oxygens_on_Si": 0.38, "share_of_its_oxygens_on_Hf": 0.85}}, "Si_O_Si_bridges": 39, "oxygens_on_one_Si": 17, "O_O_bonds": 0}, "structure_from_the_learned_potentials": {"cell_angstrom": [10.5, 10.5, 30.0], "elements": "O Si O O O O O O O O O O O Si Si Si O O Si Si O O O O Si Si O Si Si O Si O Si O O O O Si O Si Si O O O Si O O O O O Si O O O O O O O Si O Si O Si O O Si Si Si Si O O O O Hf O O O Hf O O O Hf O O Hf O O Hf Hf O O Hf O O O O Hf O O O O Hf Hf O Hf O Hf Hf O Hf O O O Hf O O Hf O O Hf O O O Hf Hf O Hf O O O O Hf Hf O O Hf O O O O O Hf O O Ac O O O O Ac O O Ac O O O Ac Ac O Ac O Pm Pm O", "tags": "10011000111011110011001000001110011011000111110101101001111000011100110012112122211122112221111112212122222121121222112122112111221221122111222111111111111111111111", "positions_angstrom": [[7.3, 8.856, 12.419], [8.002, 7.991, 6.151], [7.133, 3.147, 7.522], [7.946, 6.491, 9.593], [0.08, 2.299, 10.634], [8.863, 3.274, 5.614], [6.727, 7.056, 5.764], [1.797, 2.548, 8.601], [10.309, 6.93, 12.889], [0.259, 4.359, 12.368], [2.903, 2.991, 13.629], [3.029, 1.208, 6.687], [2.036, 6.322, 11.335], [6.111, 9.848, 12.063], [6.822, 2.274, 11.539], [0.874, 5.785, 12.717], [7.755, 9.486, 5.489], [6.931, 1.698, 5.265], [4.7, 4.44, 11.304], [3.311, 4.533, 13.887], [6.109, 5.636, 7.897], [7.339, 0.576, 7.625], [10.388, 10.265, 11.946], [2.779, 5.827, 8.503], [5.842, 5.8, 6.31], [6.678, 1.872, 8.392], [9.803, 2.257, 8.07], [6.895, 0.259, 6.067], [4.754, 9.012, 9.586], [3.913, 6.248, 17.466], [2.292, 8.992, 14.485], [10.271, 7.116, 8.282], [10.006, 3.238, 6.751], [3.71, 8.289, 10.6], [5.356, 2.99, 11.56], [5.298, 10.439, 6.069], [5.78, 5.385, 10.506], [9.07, 1.708, 15.518], [10.113, 4.796, 7.197], [2.876, 5.554, 6.903], [8.895, 7.682, 8.94], [7.178, 2.092, 9.916], [7.649, 1.29, 16.266], [5.687, 9.986, 10.464], [0.032, 9.655, 10.473], [4.824, 9.722, 12.99], [8.03, 8.326, 7.736], [3.34, 4.242, 10.449], [1.516, 6.285, 6.318], [4.3, 5.108, 12.704], [2.361, 8.005, 11.4], [4.183, 9.732, 8.234], [6.632, 0.914, 12.384], [0.881, 2.665, 6.102], [4.234, 6.1, 6.179], [9.209, 8.801, 10.041], [2.271, 8.409, 12.938], [0.719, 4.838, 9.718], [2.201, 5.253, 9.903], [3.01, 3.944, 6.709], [10.464, 6.344, 6.858], [6.355, 4.455, 5.495], [4.367, 0.51, 7.272], [0.448, 0.179, 9.257], [1.226, 8.581, 10.46], [6.304, 6.336, 9.31], [2.219, 2.569, 7.021], [7.271, 3.165, 5.909], [0.452, 1.792, 9.169], [5.666, 7.769, 9.14], [9.401, 7.14, 5.852], [5.075, 1.674, 8.175], [6.137, 8.417, 18.335], [9.194, 10.138, 24.307], [1.566, 8.015, 18.639], [9.405, 4.852, 20.204], [5.694, 8.674, 22.914], [9.27, 2.927, 20.236], [2.194, 0.897, 22.727], [2.195, 3.422, 22.915], [7.444, 0.931, 24.683], [5.081, 7.76, 16.555], [1.81, 4.099, 16.572], [5.92, 6.248, 19.88], [7.443, 7.556, 23.203], [3.942, 6.182, 24.675], [3.414, 8.164, 15.356], [2.05, 1.871, 19.877], [2.194, 10.139, 24.308], [3.945, 8.99, 24.735], [9.192, 0.892, 22.724], [5.65, 8.153, 20.342], [7.438, 8.338, 21.141], [7.427, 2.233, 20.963], [3.752, 7.606, 20.984], [8.438, 3.316, 18.252], [7.267, 9.938, 17.425], [3.944, 0.932, 24.678], [2.194, 8.672, 22.916], [6.204, 1.048, 18.645], [5.695, 6.148, 22.722], [0.261, 6.219, 19.636], [3.944, 2.307, 23.208], [9.194, 3.417, 22.919], [5.694, 4.891, 24.304], [7.441, 3.742, 24.734], [3.942, 7.558, 23.205], [2.153, 8.961, 20.297], [7.443, 8.99, 24.73], [5.604, 1.189, 20.628], [4.752, 9.974, 20.447], [0.445, 3.739, 24.734], [0.337, 2.389, 18.779], [5.695, 10.14, 24.307], [9.196, 8.669, 22.916], [0.441, 6.18, 24.684], [9.273, 9.029, 20.571], [0.503, 2.448, 21.147], [9.197, 6.141, 22.723], [3.884, 4.09, 17.14], [2.188, 6.146, 22.725], [3.944, 3.741, 24.733], [5.006, 2.552, 16.36], [10.494, 3.532, 17.153], [0.443, 7.552, 23.209], [6.624, 6.763, 16.156], [6.632, 2.599, 17.576], [0.461, 10.124, 20.384], [0.444, 8.988, 24.735], [7.443, 6.183, 24.675], [8.778, 9.246, 16.404], [2.194, 4.89, 24.307], [7.443, 2.304, 23.209], [10.274, 5.546, 17.624], [3.976, 2.27, 21.017], [0.444, 2.304, 23.208], [5.694, 3.424, 22.913], [3.121, 3.077, 18.736], [5.656, 4.166, 18.289], [8.606, 10.232, 19.026], [5.696, 0.898, 22.726], [9.194, 4.889, 24.307], [0.442, 0.929, 24.679], [5.689, 9.713, 16.111], [9.15, 8.903, 13.83], [2.425, 0.103, 14.433], [7.979, 3.161, 12.145], [1.972, 5.386, 19.602], [9.278, 7.662, 19.118], [0.688, 1.943, 12.969], [4.035, 4.856, 15.258], [9.246, 0.951, 14.124], [9.155, 4.268, 10.459], [9.219, 3.338, 15.523], [10.393, 1.397, 16.432], [2.473, 0.115, 19.08], [4.012, 5.023, 20.558], [4.668, 0.951, 14.51], [1.975, 5.57, 13.909], [7.616, 5.98, 18.22], [0.495, 7.701, 21.076], [0.207, 9.943, 17.691], [1.768, 6.538, 16.494], [0.911, 8.595, 15.29]]}, "structure_after_r2SCAN": {"cell_angstrom": [10.5, 10.5, 30.0], "elements": "O Si O O O O O O O O O O O Si Si Si O O Si Si O O O O Si Si O Si Si O Si O Si O O O O Si O Si Si O O O Si O O O O O Si O O O O O O O Si O Si O Si O O Si Si Si Si O O O O Hf O O O Hf O O O Hf O O Hf O O Hf Hf O O Hf O O O O Hf O O O O Hf Hf O Hf O Hf Hf O Hf O O O Hf O O Hf O O Hf O O O Hf Hf O Hf O O O O Hf Hf O O Hf O O O O O Hf O O Ac O O O O Ac O O Ac O O O Ac Ac O Ac O Pm Pm O", "tags": "10011000111011110011001000001110011011000111110101101001111000011100110012112122211122112221111112212122222121121222112122112111221221122111222111111111111111111111", "positions_angstrom": [[7.334, 8.875, 12.397], [8.002, 7.991, 6.151], [7.133, 3.147, 7.522], [7.951, 6.501, 9.601], [0.018, 2.417, 10.662], [8.863, 3.274, 5.614], [6.727, 7.056, 5.764], [1.797, 2.548, 8.601], [10.33, 6.793, 12.744], [0.675, 4.334, 12.456], [3.168, 3.209, 13.832], [3.029, 1.208, 6.687], [2.124, 6.374, 11.321], [6.16, 9.884, 12.046], [6.778, 2.309, 11.504], [1.086, 5.838, 12.741], [7.755, 9.486, 5.489], [6.931, 1.698, 5.265], [4.698, 4.418, 11.267], [3.517, 4.782, 13.932], [6.109, 5.636, 7.897], [7.339, 0.576, 7.625], [10.476, 10.227, 11.918], [2.779, 5.827, 8.503], [5.842, 5.8, 6.31], [6.678, 1.872, 8.392], [9.803, 2.257, 8.07], [6.895, 0.259, 6.067], [4.804, 9.032, 9.577], [4.344, 6.578, 17.433], [2.458, 9.124, 14.406], [10.271, 7.116, 8.282], [10.006, 3.238, 6.751], [3.755, 8.351, 10.596], [5.25, 2.92, 11.523], [5.298, 10.439, 6.069], [5.814, 5.305, 10.454], [9.532, 1.814, 15.463], [10.113, 4.796, 7.197], [2.876, 5.554, 6.903], [8.895, 7.682, 8.94], [7.152, 2.102, 9.91], [8.018, 1.554, 16.063], [5.751, 10.008, 10.43], [0.071, 9.67, 10.433], [4.859, 9.839, 12.953], [8.03, 8.326, 7.736], [3.312, 4.244, 10.448], [1.516, 6.285, 6.318], [4.398, 5.216, 12.619], [2.392, 8.06, 11.35], [4.183, 9.732, 8.234], [6.726, 0.938, 12.351], [0.881, 2.665, 6.102], [4.234, 6.1, 6.179], [9.24, 8.813, 10.014], [2.288, 8.478, 12.883], [0.689, 4.902, 9.724], [2.181, 5.264, 9.898], [3.01, 3.944, 6.709], [10.464, 6.344, 6.858], [6.355, 4.455, 5.495], [4.367, 0.51, 7.272], [0.469, 0.263, 9.292], [1.266, 8.583, 10.364], [6.321, 6.319, 9.312], [2.219, 2.569, 7.021], [7.271, 3.165, 5.909], [0.404, 1.887, 9.215], [5.676, 7.753, 9.151], [9.401, 7.14, 5.852], [5.075, 1.674, 8.175], [6.519, 8.624, 18.152], [9.703, 10.628, 24.148], [2.033, 8.372, 18.333], [9.83, 5.262, 20.049], [6.203, 9.164, 22.755], [9.802, 3.339, 20.017], [2.703, 1.387, 22.568], [2.704, 3.912, 22.757], [7.953, 1.421, 24.524], [5.416, 8.018, 16.372], [2.268, 4.406, 16.501], [6.429, 6.542, 19.759], [7.952, 8.046, 23.045], [4.451, 6.672, 24.516], [3.652, 8.381, 15.248], [2.592, 2.261, 19.794], [2.703, 10.629, 24.15], [4.454, 9.48, 24.576], [9.701, 1.382, 22.565], [6.197, 8.461, 20.211], [8.025, 8.458, 20.974], [7.972, 2.704, 20.795], [4.256, 8.164, 20.784], [8.95, 3.709, 18.013], [7.456, 10.335, 17.398], [4.453, 1.422, 24.52], [2.703, 9.162, 22.757], [6.627, 1.655, 18.378], [6.204, 6.638, 22.563], [0.669, 6.591, 19.455], [4.453, 2.797, 23.049], [9.703, 3.907, 22.76], [6.203, 5.381, 24.145], [7.95, 4.232, 24.575], [4.451, 8.048, 23.046], [2.556, 9.267, 20.026], [7.952, 9.48, 24.572], [6.19, 1.766, 20.411], [6.014, 10.421, 20.194], [0.954, 4.229, 24.575], [0.895, 2.887, 18.656], [6.204, 10.63, 24.148], [9.704, 9.159, 22.757], [0.95, 6.67, 24.525], [9.701, 9.446, 20.399], [1.001, 2.86, 21.0], [9.706, 6.631, 22.564], [4.371, 4.445, 17.0], [2.697, 6.636, 22.566], [4.454, 4.231, 24.574], [5.478, 3.019, 16.046], [10.94, 3.825, 16.974], [0.952, 8.042, 23.05], [6.958, 7.059, 15.886], [7.152, 3.068, 17.207], [0.875, 10.474, 19.824], [0.954, 9.478, 24.576], [7.952, 6.673, 24.516], [8.876, 9.453, 16.345], [2.702, 5.38, 24.148], [7.952, 2.794, 23.05], [10.728, 5.884, 17.458], [4.473, 2.752, 20.892], [0.953, 2.794, 23.049], [6.203, 3.914, 22.754], [3.656, 3.428, 18.597], [6.184, 4.585, 18.02], [8.838, 10.544, 18.935], [6.206, 1.388, 22.568], [9.703, 5.379, 24.148], [0.951, 1.419, 24.52], [5.877, 10.039, 16.084], [9.245, 8.935, 13.789], [2.544, 0.234, 14.302], [7.78, 3.304, 12.196], [2.389, 5.81, 19.462], [9.814, 8.123, 18.869], [1.066, 1.898, 12.889], [4.296, 5.385, 15.181], [9.741, 0.928, 14.15], [9.247, 4.59, 10.968], [9.822, 3.416, 15.25], [10.691, 1.522, 16.572], [3.335, 0.484, 19.4], [4.468, 5.422, 20.396], [4.852, 1.163, 14.477], [2.165, 5.816, 13.949], [8.05, 6.404, 18.012], [0.932, 8.135, 20.895], [0.327, 9.892, 17.443], [2.244, 6.772, 16.444], [1.118, 8.686, 15.278]]}, "notes_on_the_results": {"known_limit": "Where our DFT code holds a lanthanide's 4f shell in the core, it uses pslibrary's PAW files with an added f projector. That projector was set by agreement with VASP, so a repeat in VASP isn't wholly independent. "}, "run_times": ["melt and quench of 2 cells with the learned potential PET-MAD, 64 runs (164 atoms): 2,032 to 6,404 s each on 4 vCPUs (AMD EPYC, Intel Xeon).", "r²SCAN relaxation in our DFT code, 127 runs (164 atoms): 385 to 2,608 s each on 16 vCPUs (AMD EPYC, Intel Xeon).", "HSE06 single point in our DFT code, 4 runs (164 atoms): 927 to 1,540 s each on 16 vCPUs (AMD EPYC)."]}